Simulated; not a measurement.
{"formula": "CsK2CoO2", "space_group": "I4/mmm", "property": "magnetocrystalline anisotropy and orbital moments", "method": {"name": "r²SCAN with spin–orbit coupling, in the projected form, by second variation", "program": "dft", "known_error": "Our tests hardly cover such a crystal, and so don't give its error. r²SCAN has no unique form for spins that can tilt. On 60 random magnets with small cells, in the DFT code but with older PAW data and coarser k-meshes, the spin–orbit part in its multicollinear form, which we trust less, differed from the projected form's by a median of 21%, and had the other sign for 6. In the projected form, second variation came within 10% of self-consistent runs for 56 of the 58 of those that had both."}, "notes": ["None of the insulators with first-row d³ or high-spin d⁵ ions that we set against measurement had a measured anisotropy over 0.3 meV per magnetic atom. Where the calculated one was larger, PBE and r²SCAN have differed by as much as a factor of two or three.", "The anisotropy is for 0 K, and includes the dipolar energy. We haven't tested the orbital moments against measurements.", "The remaining notes are on the crystal's structure and ground state.", "r²SCAN can choose the wrong magnetic order, or give one to a crystal that really has none."], "caution": "Some of these results are doubtful; see the notes after them.", "structure": {"cell": {"a": 5.261, "c": 9.741}, "sites": [["Cs", "2a", 0, 0, 0], ["K", "4d", 0, 0.5, 0.25], ["Co", "2b", 0, 0, 0.5], ["O", "4e", 0, 0, 0.3212]], "relaxed_in": "r²SCAN", "starting_structure": "a calculated one from the Materials Project"}, "values": {"anisotropy_constant_MJ_per_m3": -0.91, "anisotropy_energy_meV_per_magnetic_atom": -0.77, "easy_plane_at_right_angles_to": "c", "direction_is_clear_of_the_known_error": null, "orbital_moments_μB": {"spins along c": {"Co": 0.015, "O": -0.001}, "spins along [110]": {"Co": 0.068, "O": 0.002}}}, "ground_state": {"method": "r²SCAN", "program": "dft", "energy_above_hull_meV_per_atom": 0, "magnetic_order": "antiferromagnetic"}, "notes_on_the_results": {"notes": ["In the calculated order, spins are opposed in all of the Co–Co pairs at 5.26 Å and in half at 6.13 Å. The real crystal's pattern can be another.", "These values may be far off, even in sign, since it is an insulator whose Co has 4 of one spin's d orbitals, and 2 of the other's, over 80% full.", "Spin–orbit coupling is added to the collinear state by second variation. In r²SCAN the spin moments within atomic spheres are Co ±1.67, O ±0.15 μB. Without spin–orbit coupling, and on a rough k-mesh, the gap is about 1.7 eV.", "The spins come out lying in the plane at right angles to c. Along c they cost 0.77 meV per magnetic atom more, so K = −0.91 MJ/m³. The order has less symmetry than the crystal, and this is for the domain whose spins are reversed by the shortest step along [1 −1 1] and kept by that along [111].", "In meV per magnetic atom, the energy along [110] less that along c is made of −0.79 from spin–orbit coupling in second variation and +0.02 from the dipolar fields between the atoms (without a sample's shape). Half the change in each element's spin–orbit energy is Cs +0.01, K +0.00, Co −0.75, O −0.06. That splits what two elements cause together equally between them, and would add up to the first part if second order were exact.", "Orbital moments are means over a site's atoms, projected on orthogonalised (Löwdin) atomic orbitals, in second variation, and positive where parallel to the atom's spin.", "The dipolar part is summed over the spin density of the run without spin–orbit coupling. It leaves out each atom's field on itself, taking an atom to be all the points that lie nearest to it.", "In its projected form, r²SCAN sees the spin density only along the direction that is being tested, so a tilt of the spins away from that direction has no exchange field.", "By the DFT code's own check, the state without spin–orbit coupling may be unstable. No lower one was sought, and it could have another anisotropy.", "The finest k-mesh has 360 points, with a smearing of 0.05 eV. The directions are compared by their free energies at that smearing. The PAW data and the cutoff, of 594 eV, are the defaults of the DFT code.", "The remaining notes are on the crystal's structure and ground state.", "In rougher runs, whose k-points may differ, another magnetic order has nearly the lowest one's energy, and a gap in r²SCAN that is about 0.3 eV narrower.", "Without a U, the gap in r²SCAN of a compound with moments on an open d shell can be several times too narrow."]}, "run_times": {"this_property": ["r²SCAN single point (12 atoms, 45 k-points, spin-polarised): 18 s on 4 vCPUs (Intel Xeon).", "NumPy and SciPy, dipolar sum over the spin density: 10 s on 4 vCPUs (Intel Xeon).", "r²SCAN single point with force-theorem magnetic anisotropy, continued from the converged state (12 atoms, 45 k-points, 360-point k-mesh for the non-self-consistent bands, spin-polarised): 1.8 min on 4 vCPUs (Intel Xeon).", "Together these used 9.2 vCPU-minutes."]}}